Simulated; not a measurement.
{"material": "ScRh on AlN(0001)", "family": "contacts to nitride semiconductors", "design": {"semiconductor": "AlN", "face": "(0001)", "contact": "ScRh"}, "name": "ScRh on AlN(0001)", "semiconductor": "AlN", "semiconductor_face": "(0001)", "contact": "ScRh", "contact_structure": "relaxed from COD 2310892", "contact_space_group": "Pm-3m", "spin": "none, so any magnetic order is left out", "terminating_element": null, "segregated_element": null, "method": "Periodic cells of alternating semiconductor and contact, each with two interfaces and its own orientation of the contact, which takes the strain. The learned potential PET-MAD chose each cell's endings and arrangement. Our DFT code then relaxed all but the semiconductor's middle in r²SCAN (PAW, 480 eV). A barrier joins r²SCAN's Fermi level to the bulk's HSE06 band edges through the electrostatic potential in that middle, with spin–orbit coupling in the valence edge. It is the named face's, and the interface energy is the mean of that face's and the opposite one's. The interface energy is against the bulk semiconductor and the strained contact, whose strain energy is the learned potential's, at the chemical potentials given, which are in the middle of any range that is left free, and against the pure element for any added atoms. That with no reservoir has each cell at the potentials that favour it least, of those that the two crystals allow. A relaxation has settled once its forces are under 0.12 eV/Å and the next step promises under 0.03 eV, or once they are under 0.35 eV/Å and two steps have gained under 0.03 eV.", "check_against_measurements": {"summary": "This method failed its comparison with measurements on such contacts. Against published electron barriers of 13 contacts on GaN and AlN, it was 1.16 eV off (root mean square), though studies of n-type and p-type layers differ by more than that among themselves. Within one study, the difference between two contacts was 1.00 eV off, which is worse than the 0.42 eV of predicting none. AlGaN₂, BN, most compounds and interface energies are unchecked. That comparison came before the search was made to favour stoichiometric faces, and a rerun of most of its cases was still worse than predicting none. The calculated gaps of GaN and AlN are 3.15 and 5.61 eV, against a measured 3.43 (Liu et al., MRS Proceedings) and 6.02 (Physical Review B 82, 075208, 2010). So these values are this method's, and aren't known to be a real contact's.", "properties": {}}, "notes": ["on this polar face the barrier is rough, as the potential's slope in the semiconductor's middle is followed in a straight line to the face", "every interface is clean and at 0 K; the search lets the outer 3 to 4 Å of each crystal mix, which for a reactive metal can take up most or all of the contact, as that may be only 11 Å thick", "the search is short and can miss the lowest arrangement, and the barriers have no image lowering or band bending", "the k-mesh is shifted to leave out the zone's centre, so states at a band's very edge aren't sampled; a negative barrier means that the Fermi level lies in the band, and its size is rough", "VASP supplied the band edges' small steps from the k-mesh to the true extrema, and the spin–orbit shift", "in choosing the cells, any more or less N than a stoichiometric face has was priced at whichever end of the semiconductor's range of chemical potentials favours it least", "the search could add or remove outer atoms, so the element that meets the contact needn't be the one that usually ends this face"], "caution": "Some of these results are doubtful; see the notes after them.", "electron_barrier_eV": 2.74, "hole_barrier_eV": 2.86, "hse06_band_gap_eV": 5.61, "interface_energy_J_per_m2": 1.95, "interface_energy_with_no_reservoir_J_per_m2": 2.5, "values_are": "means over the cells", "cells_without_a_result": 0, "barrier_standard_error_eV": 0.16, "barrier_standard_error_is": "from the 0.27 eV by which such a contact's cells usually scatter", "chemical_potentials_against_the_elements_eV": {"Al": -1.63, "N": -1.63, "Sc": -1.09, "Rh": -1.09}, "cells": [{"contact_face": "(111)", "contact_strains_percent": [2.6, 2.6], "area_angstrom2": 75.2, "formula": "Al81N81Rh28Sc33", "electron_barrier_eV": 2.61, "hole_barrier_eV": 3.0, "interface_energy_J_per_m2": 1.99, "rough_electron_barrier_at_the_opposite_face_eV": 2.05, "k_mesh": [4, 4, 1], "largest_force_eV_per_angstrom": 0.086, "relaxation_settled": true, "thickest_mixed_layer_angstrom": 1.6, "contact_atoms": 61, "contact_atoms_over_3.6_angstrom_from_the_semiconductors": 43, "structure_from_the_learned_potential": {"lattice_angstrom": [[9.318, 0.0, 0.0], [-4.659, 8.069, 0.0], [1.648, 1.584, 37.157]], "species": ["Rh", "Rh", "Rh", "Rh", "Sc", "Sc", "Sc", "Sc", "Rh", "Rh", "Rh", "Rh", "Sc", "Sc", "Sc", "Sc", "Sc", "Sc", "N", "N", "N", "N", "N", "N", "N", "N", "N", "Al", "Al", "Al", "Al", "Al", "Al", "Al", "Al", "Al", "N", "N", "N", "N", "N", "N", "N", "N", "N", "Al", "Al", "Al", "Al", "Al", "Al", "Al", "Al", "Al", "N", "N", "N", "N", "N", "N", "N", "N", "N", "Al", "Al", "Al", "Al", "Al", "Al", "Al", "Al", "Al", "N", "N", "N", "N", "N", "N", "N", "N", "N", "Al", "Al", "Al", "Al", "Al", "Al", "Al", "Al", "Al", "N", "N", "N", "N", "N", "N", "N", "N", "N", "Al", "Al", "Al", "Al", "Al", "Al", "Al", "Al", "Al", "N", "N", "N", "N", "N", "N", "N", "N", "N", "Al", "Al", "Al", "Al", "Al", "Al", "Al", "Al", "Al", "N", "N", "N", "N", "N", "N", "N", "N", "N", "Al", "Al", "Al", "Al", "Al", "Al", "Al", "Al", "Al", "N", "N", "N", "N", "N", "N", "N", "N", "N", "Al", "Al", "Al", "Al", "Al", "Al", "Al", "Al", "Al", "N", "N", "N", "N", "N", "N", "N", "N", "N", "Al", "Al", "Al", "Al", "Al", "Al", "Al", "Al", "Sc", "Sc", "Sc", "Al", "Rh", "Rh", "Rh", "Rh", "Sc", "Sc", "Sc", "Sc", "Rh", "Rh", "Rh", "Rh", "Sc", "Sc", "Sc", "Sc", "Rh", "Rh", "Rh", "Rh", "Sc", "Sc", "Sc", "Sc", "Rh", "Rh", "Rh", "Rh", "Sc", "Sc", "Sc", "Sc", "Rh", "Rh", "Rh", "Rh", "Sc", "Sc", "Sc", "Sc"], "cartesian_positions_angstrom": [[4.655, 2.99, -15.307], [-0.002, 2.963, -15.282], [-2.368, 6.95, -15.182], [2.361, 6.949, -15.182], [-0.002, 5.664, -14.542], [6.945, 1.598, -14.51], [2.371, 1.599, -14.512], [4.66, 5.681, -14.255], [0.001, 0.441, -13.654], [-2.302, 4.182, -13.636], [2.294, 4.185, -13.638], [4.652, 0.242, -13.596], [4.658, 2.819, -12.537], [0.003, 3.472, -12.316], [1.901, 6.132, -12.08], [-1.895, 6.136, -12.08], [1.614, 0.912, -11.708], [7.711, 0.909, -11.702], [-0.001, 5.343, -10.52], [4.658, 2.719, -10.347], [-1.636, 8.056, -10.336], [1.635, 8.055, -10.336], [-1.514, 2.615, -10.316], [1.513, 2.616, -10.319], [-3.051, 5.43, -10.311], [3.049, 5.428, -10.311], [-0.002, 0.076, -10.253], [-0.0, 7.187, -9.791], [4.658, 4.539, -9.779], [-1.562, 4.437, -9.711], [1.56, 4.436, -9.711], [6.161, 1.825, -9.65], [3.156, 1.826, -9.651], [3.148, 7.144, -9.57], [-3.15, 7.146, -9.571], [0.001, 1.816, -9.504], [0.0, 7.164, -7.874], [4.659, 4.493, -7.842], [-1.545, 4.469, -7.823], [1.545, 4.47, -7.823], [3.113, 1.796, -7.787], [6.205, 1.796, -7.787], [3.116, 7.174, -7.728], [-3.116, 7.176, -7.729], [0.0, 1.796, -7.677], [-0.0, 5.379, -7.2], [3.108, 5.362, -7.179], [6.21, 5.363, -7.179], [-1.538, 8.064, -7.177], [1.538, 8.064, -7.177], [4.658, 2.713, -7.175], [7.751, 2.698, -7.137], [1.566, 2.698, -7.137], [4.658, 8.066, -7.098], [-0.0, -0.003, -5.242], [-1.56, 2.693, -5.269], [-3.105, 5.372, -5.293], [3.114, -0.002, -5.294], [1.56, 2.693, -5.269], [-0.0, 5.381, -5.308], [6.203, -0.002, -5.294], [4.659, 2.695, -5.293], [3.104, 5.372, -5.293], [3.099, 7.167, -4.669], [6.206, 1.792, -4.668], [4.659, 4.483, -4.669], [-3.099, 7.167, -4.669], [-0.0, 1.797, -4.662], [-1.553, 4.486, -4.669], [-0.0, 7.17, -4.669], [3.112, 1.792, -4.668], [1.552, 4.486, -4.668], [3.106, 7.173, -2.781], [6.212, 1.793, -2.781], [4.659, 4.483, -2.781], [-3.106, 7.173, -2.781], [0.0, 1.793, -2.781], [-1.553, 4.483, -2.781], [0.0, 7.173, -2.781], [3.106, 1.793, -2.781], [1.553, 4.483, -2.781], [0.0, 0.0, -2.193], [-1.553, 2.69, -2.193], [-3.106, 5.38, -2.193], [3.106, 0.0, -2.193], [1.553, 2.69, -2.193], [0.0, 5.38, -2.193], [6.212, 0.0, -2.193], [4.659, 2.69, -2.193], [3.106, 5.38, -2.193], [0.0, 0.0, -0.294], [-1.553, 2.69, -0.294], [-3.106, 5.38, -0.294], [3.106, 0.0, -0.294], [1.553, 2.69, -0.294], [0.0, 5.38, -0.294], [6.212, 0.0, -0.294], [4.659, 2.69, -0.294], [3.106, 5.38, -0.294], [3.106, 7.173, 0.294], [6.212, 1.793, 0.294], [4.659, 4.483, 0.294], [-3.106, 7.173, 0.294], [0.0, 1.793, 0.294], [-1.553, 4.483, 0.294], [0.0, 7.173, 0.294], [3.106, 1.793, 0.294], [1.553, 4.483, 0.294], [3.106, 7.173, 2.193], [6.212, 1.793, 2.193], [4.659, 4.483, 2.193], [-3.106, 7.173, 2.193], [0.0, 1.793, 2.193], [-1.553, 4.483, 2.193], [0.0, 7.173, 2.193], [3.106, 1.793, 2.193], [1.553, 4.483, 2.193], [0.0, 0.0, 2.781], [-1.553, 2.69, 2.781], [-3.106, 5.38, 2.781], [3.106, 0.0, 2.781], [1.553, 2.69, 2.781], [0.0, 5.38, 2.781], [6.212, 0.0, 2.781], [4.659, 2.69, 2.781], [3.106, 5.38, 2.781], [-0.003, -0.0, 4.684], [-1.566, 2.682, 4.694], [-3.108, 5.378, 4.683], [3.11, 0.002, 4.692], [1.555, 2.678, 4.685], [-0.01, 5.387, 4.685], [6.212, 0.009, 4.698], [4.667, 2.686, 4.698], [3.12, 5.388, 4.696], [3.104, 7.189, 5.27], [6.207, 1.791, 5.308], [4.672, 4.474, 5.27], [-3.108, 7.172, 5.249], [-0.011, 1.79, 5.256], [-1.562, 4.476, 5.256], [0.005, 7.184, 5.269], [3.117, 1.793, 5.269], [1.552, 4.483, 5.208], [1.552, 4.484, 7.082], [-3.108, 7.172, 7.143], [-0.017, 1.793, 7.16], [-1.562, 4.47, 7.161], [0.012, 7.187, 7.196], [3.124, 1.797, 7.195], [4.678, 4.468, 7.199], [3.102, 7.199, 7.2], [6.197, 1.786, 7.282], [3.091, 5.372, 7.638], [1.542, 2.708, 7.652], [0.009, 5.363, 7.652], [-1.574, 8.059, 7.737], [0.028, 0.008, 7.751], [-3.087, 5.402, 7.753], [7.77, 2.694, 7.79], [4.648, 2.696, 7.833], [1.552, 8.06, 7.832], [3.061, 5.355, 9.511], [1.528, 2.739, 9.529], [0.029, 5.336, 9.53], [3.097, -0.004, 9.63], [0.021, 0.034, 9.655], [-3.068, 5.38, 9.658], [-1.536, 2.701, 9.737], [4.593, 2.731, 9.914], [1.555, 7.993, 9.913], [3.253, 7.075, 10.172], [4.644, 4.66, 10.177], [-0.135, 7.058, 10.182], [2.937, 1.737, 10.182], [1.548, 4.482, 10.207], [0.078, 1.797, 10.246], [-1.511, 4.55, 10.248], [6.258, 1.821, 10.484], [-3.102, 7.176, 10.825], [1.581, 7.463, 12.276], [4.15, 3.012, 12.278], [-0.729, 3.16, 12.43], [3.854, 5.808, 12.619], [-0.587, 5.762, 12.641], [1.592, 1.98, 12.641], [6.4, 1.901, 13.035], [8.787, 0.459, 13.569], [6.35, 4.683, 13.57], [3.734, 0.357, 13.622], [1.651, 4.535, 13.646], [-3.045, 7.206, 14.551], [1.651, 7.228, 14.724], [3.984, 3.188, 14.725], [-0.679, 3.191, 14.782], [1.634, 1.842, 15.496], [-0.687, 5.866, 15.495], [6.294, 1.833, 15.608], [3.997, 5.889, 15.467], [3.949, 0.485, 16.394], [1.646, 4.533, 16.425], [8.648, 0.494, 16.395], [6.306, 4.547, 16.385], [-0.676, 3.188, 17.381], [-3.015, 7.225, 17.321], [3.961, 3.197, 17.351], [1.651, 7.204, 17.352], [1.647, 1.832, 18.232], [-0.694, 5.89, 18.22], [6.298, 1.833, 18.267], [3.982, 5.887, 18.211], [6.302, 4.542, 19.143], [8.644, 0.494, 19.179], [1.648, 4.529, 19.171], [3.967, 0.498, 19.174], [-0.69, 3.187, 20.035], [-3.015, 7.23, 20.089], [3.978, 3.188, 20.023], [1.644, 7.222, 20.021], [3.997, 5.904, 20.928], [6.305, 1.837, 20.981], [-0.704, 5.906, 20.932], [1.648, 1.819, 20.946]]}, "structure_relaxed_in_r2scan": {"lattice_angstrom": [[9.318, 0.0, 0.0], [-4.659, 8.069, 0.0], [1.656, 1.603, 37.181]], "species": ["Rh", "Rh", "Rh", "Rh", "Sc", "Sc", "Sc", "Sc", "Rh", "Rh", "Rh", "Rh", "Sc", "Sc", "Sc", "Sc", "Sc", "Sc", "N", "N", "N", "N", "N", "N", "N", "N", "N", "Al", "Al", "Al", "Al", "Al", "Al", "Al", "Al", "Al", "N", "N", "N", "N", "N", "N", "N", "N", "N", "Al", "Al", "Al", "Al", "Al", "Al", "Al", "Al", "Al", "N", "N", "N", "N", "N", "N", "N", "N", "N", "Al", "Al", "Al", "Al", "Al", "Al", "Al", "Al", "Al", "N", "N", "N", "N", "N", "N", "N", "N", "N", "Al", "Al", "Al", "Al", "Al", "Al", "Al", "Al", "Al", "N", "N", "N", "N", "N", "N", "N", "N", "N", "Al", "Al", "Al", "Al", "Al", "Al", "Al", "Al", "Al", "N", "N", "N", "N", "N", "N", "N", "N", "N", "Al", "Al", "Al", "Al", "Al", "Al", "Al", "Al", "Al", "N", "N", "N", "N", "N", "N", "N", "N", "N", "Al", "Al", "Al", "Al", "Al", "Al", "Al", "Al", "Al", "N", "N", "N", "N", "N", "N", "N", "N", "N", "Al", "Al", "Al", "Al", "Al", "Al", "Al", "Al", "Al", "N", "N", "N", "N", "N", "N", "N", "N", "N", "Al", "Al", "Al", "Al", "Al", "Al", "Al", "Al", "Sc", "Sc", "Sc", "Al", "Rh", "Rh", "Rh", "Rh", "Sc", "Sc", "Sc", "Sc", "Rh", "Rh", "Rh", "Rh", "Sc", "Sc", "Sc", "Sc", "Rh", "Rh", "Rh", "Rh", "Sc", "Sc", "Sc", "Sc", "Rh", "Rh", "Rh", "Rh", "Sc", "Sc", "Sc", "Sc", "Rh", "Rh", "Rh", "Rh", "Sc", "Sc", "Sc", "Sc"], "cartesian_positions_angstrom": [[4.647, 2.949, -15.337], [-0.012, 2.938, -15.312], [-2.382, 6.922, -15.204], [2.357, 6.921, -15.211], [-0.007, 5.643, -14.532], [6.939, 1.57, -14.52], [2.351, 1.587, -14.52], [4.65, 5.634, -14.266], [-0.009, 0.449, -13.615], [-2.311, 4.137, -13.632], [2.305, 4.148, -13.634], [4.648, 0.206, -13.576], [4.655, 2.783, -12.538], [0.012, 3.452, -12.33], [1.943, 6.12, -12.111], [-1.943, 6.112, -12.117], [1.656, 0.934, -11.714], [7.657, 0.946, -11.715], [0.001, 5.339, -10.458], [4.657, 2.717, -10.314], [-1.635, 8.062, -10.284], [1.636, 8.064, -10.28], [-1.514, 2.617, -10.267], [1.512, 2.616, -10.269], [-3.048, 5.43, -10.268], [3.048, 5.433, -10.264], [0.001, 0.07, -10.208], [0.001, 7.181, -9.798], [4.658, 4.543, -9.793], [-1.556, 4.443, -9.708], [1.557, 4.443, -9.708], [6.159, 1.83, -9.635], [3.156, 1.83, -9.636], [3.149, 7.153, -9.571], [-3.148, 7.151, -9.572], [-0.0, 1.806, -9.505], [0.001, 7.166, -7.844], [4.66, 4.492, -7.816], [-1.545, 4.47, -7.793], [1.545, 4.471, -7.792], [3.114, 1.799, -7.754], [6.203, 1.8, -7.754], [3.115, 7.177, -7.704], [-3.115, 7.177, -7.705], [0.0, 1.797, -7.657], [-0.0, 5.381, -7.204], [3.109, 5.364, -7.191], [6.21, 5.364, -7.19], [-1.537, 8.063, -7.186], [1.538, 8.065, -7.185], [4.658, 2.718, -7.175], [7.754, 2.699, -7.144], [1.564, 2.7, -7.144], [4.659, 8.067, -7.109], [0.001, -0.002, -5.233], [-1.56, 2.694, -5.256], [-3.105, 5.373, -5.28], [3.114, -0.001, -5.281], [1.559, 2.693, -5.256], [0.0, 5.382, -5.292], [6.203, -0.001, -5.28], [4.659, 2.696, -5.274], [3.105, 5.373, -5.281], [3.1, 7.168, -4.682], [6.207, 1.792, -4.679], [4.658, 4.486, -4.68], [-3.099, 7.168, -4.682], [-0.0, 1.797, -4.674], [-1.552, 4.487, -4.68], [-0.0, 7.17, -4.68], [3.111, 1.792, -4.679], [1.553, 4.487, -4.68], [3.106, 7.173, -2.781], [6.212, 1.793, -2.781], [4.659, 4.483, -2.781], [-3.106, 7.173, -2.781], [0.0, 1.793, -2.781], [-1.553, 4.483, -2.781], [0.0, 7.173, -2.781], [3.106, 1.793, -2.781], [1.553, 4.483, -2.781], [0.0, 0.0, -2.193], [-1.553, 2.69, -2.193], [-3.106, 5.38, -2.193], [3.106, 0.0, -2.193], [1.553, 2.69, -2.193], [0.0, 5.38, -2.193], [6.212, 0.0, -2.193], [4.659, 2.69, -2.193], [3.106, 5.38, -2.193], [0.0, 0.0, -0.294], [-1.553, 2.69, -0.294], [-3.106, 5.38, -0.294], [3.106, 0.0, -0.294], [1.553, 2.69, -0.294], [0.0, 5.38, -0.294], [6.212, 0.0, -0.294], [4.659, 2.69, -0.294], [3.106, 5.38, -0.294], [3.106, 7.173, 0.294], [6.212, 1.793, 0.294], [4.659, 4.483, 0.294], [-3.106, 7.173, 0.294], [0.0, 1.793, 0.294], [-1.553, 4.483, 0.294], [0.0, 7.173, 0.294], [3.106, 1.793, 0.294], [1.553, 4.483, 0.294], [3.106, 7.173, 2.193], [6.212, 1.793, 2.193], [4.659, 4.483, 2.193], [-3.106, 7.173, 2.193], [0.0, 1.793, 2.193], [-1.553, 4.483, 2.193], [0.0, 7.173, 2.193], [3.106, 1.793, 2.193], [1.553, 4.483, 2.193], [0.0, 0.0, 2.781], [-1.553, 2.69, 2.781], [-3.106, 5.38, 2.781], [3.106, 0.0, 2.781], [1.553, 2.69, 2.781], [0.0, 5.38, 2.781], [6.212, 0.0, 2.781], [4.659, 2.69, 2.781], [3.106, 5.38, 2.781], [-0.002, -0.001, 4.673], [-1.567, 2.682, 4.684], [-3.107, 5.378, 4.673], [3.11, 0.002, 4.68], [1.556, 2.678, 4.673], [-0.009, 5.388, 4.673], [6.212, 0.01, 4.687], [4.668, 2.685, 4.686], [3.12, 5.387, 4.681], [3.103, 7.189, 5.28], [6.206, 1.79, 5.327], [4.672, 4.472, 5.28], [-3.107, 7.172, 5.262], [-0.011, 1.789, 5.265], [-1.562, 4.476, 5.266], [0.006, 7.184, 5.281], [3.12, 1.792, 5.279], [1.553, 4.484, 5.215], [1.554, 4.484, 7.073], [-3.108, 7.172, 7.146], [-0.016, 1.791, 7.154], [-1.562, 4.47, 7.156], [0.013, 7.188, 7.188], [3.126, 1.796, 7.185], [4.677, 4.464, 7.187], [3.099, 7.198, 7.188], [6.196, 1.785, 7.279], [3.093, 5.371, 7.66], [1.545, 2.708, 7.669], [0.012, 5.362, 7.673], [-1.57, 8.06, 7.764], [0.023, 0.005, 7.775], [-3.091, 5.397, 7.776], [7.772, 2.694, 7.812], [4.646, 2.696, 7.872], [1.553, 8.056, 7.872], [3.067, 5.356, 9.505], [1.53, 2.74, 9.517], [0.034, 5.333, 9.523], [3.102, -0.002, 9.637], [0.011, 0.034, 9.659], [-3.073, 5.374, 9.66], [-1.534, 2.701, 9.737], [4.594, 2.728, 9.91], [1.555, 7.994, 9.912], [3.255, 7.062, 10.22], [4.638, 4.667, 10.225], [-0.142, 7.042, 10.226], [2.92, 1.737, 10.228], [1.558, 4.481, 10.229], [0.088, 1.801, 10.263], [-1.506, 4.556, 10.264], [6.258, 1.822, 10.499], [-3.104, 7.177, 10.825], [1.573, 7.471, 12.285], [4.146, 3.005, 12.288], [-0.766, 3.144, 12.424], [3.844, 5.81, 12.618], [-0.589, 5.768, 12.644], [1.587, 1.981, 12.637], [6.388, 1.9, 13.032], [8.779, 0.462, 13.581], [6.344, 4.685, 13.572], [3.717, 0.354, 13.653], [1.633, 4.526, 13.623], [-3.066, 7.197, 14.58], [1.639, 7.225, 14.732], [3.971, 3.186, 14.734], [-0.684, 3.189, 14.776], [1.624, 1.842, 15.511], [-0.695, 5.861, 15.513], [6.284, 1.83, 15.618], [3.974, 5.88, 15.468], [3.942, 0.481, 16.415], [1.633, 4.527, 16.428], [8.633, 0.489, 16.412], [6.295, 4.536, 16.398], [-0.685, 3.179, 17.388], [-3.029, 7.22, 17.327], [3.944, 3.193, 17.359], [1.64, 7.204, 17.357], [1.64, 1.826, 18.244], [-0.698, 5.881, 18.23], [6.291, 1.826, 18.278], [3.972, 5.879, 18.213], [6.296, 4.531, 19.14], [8.638, 0.488, 19.18], [1.64, 4.525, 19.179], [3.958, 0.494, 19.18], [-0.69, 3.176, 20.04], [-3.017, 7.226, 20.089], [3.968, 3.18, 20.03], [1.64, 7.22, 20.034], [3.998, 5.898, 20.936], [6.297, 1.837, 20.994], [-0.712, 5.897, 20.943], [1.644, 1.81, 20.962]]}}, {"contact_face": "(111)", "contact_strains_percent": [4.5, 4.5], "area_angstrom2": 58.5, "formula": "Al63N63Rh21Sc25", "electron_barrier_eV": 2.83, "hole_barrier_eV": 2.78, "interface_energy_J_per_m2": 1.86, "rough_electron_barrier_at_the_opposite_face_eV": 1.87, "k_mesh": [4, 4, 1], "largest_force_eV_per_angstrom": 0.113, "relaxation_settled": true, "thickest_mixed_layer_angstrom": 1.6, "contact_atoms": 46, "contact_atoms_over_3.6_angstrom_from_the_semiconductors": 32, "structure_from_the_learned_potential": {"lattice_angstrom": [[-1.553, 8.069, 0.0], [-6.212, -5.38, 0.0], [2.074, 0.018, 36.983]], "species": ["Rh", "Rh", "Sc", "Sc", "Sc", "Rh", "Rh", "Rh", "Rh", "Sc", "Sc", "Sc", "Sc", "Sc", "N", "N", "N", "N", "N", "N", "N", "Al", "Al", "Al", "Al", "Al", "Al", "Al", "N", "N", "N", "N", "N", "N", "N", "Al", "Al", "Al", "Al", "Al", "Al", "Al", "N", "N", "N", "N", "N", "N", "N", "Al", "Al", "Al", "Al", "Al", "Al", "Al", "N", "N", "N", "N", "N", "N", "N", "Al", "Al", "Al", "Al", "Al", "Al", "Al", "N", "N", "N", "N", "N", "N", "N", "Al", "Al", "Al", "Al", "Al", "Al", "Al", "N", "N", "N", "N", "N", "N", "N", "Al", "Al", "Al", "Al", "Al", "Al", "Al", "N", "N", "N", "N", "N", "N", "N", "Al", "Al", "Al", "Al", "Al", "Al", "Al", "N", "N", "N", "N", "N", "N", "N", "Al", "Al", "Al", "Al", "Al", "Al", "Al", "N", "N", "N", "N", "N", "N", "N", "Al", "Al", "Al", "Al", "Al", "Al", "Sc", "Sc", "Al", "Rh", "Rh", "Rh", "Sc", "Sc", "Sc", "Rh", "Rh", "Rh", "Sc", "Sc", "Sc", "Rh", "Rh", "Rh", "Sc", "Sc", "Sc", "Rh", "Rh", "Rh", "Sc", "Sc", "Sc", "Rh", "Rh", "Rh", "Sc", "Sc", "Sc"], "cartesian_positions_angstrom": [[-3.103, -0.01, -15.372], [-6.21, 3.578, -15.332], [-2.094, 7.182, -14.596], [-5.144, -1.783, -14.577], [-3.62, 2.646, -14.583], [-1.555, 4.474, -13.785], [-5.592, 1.018, -13.639], [-4.304, 5.399, -13.637], [-0.978, 1.625, -13.638], [-3.102, -0.006, -12.596], [-6.206, 3.583, -12.546], [-6.232, -1.817, -11.813], [-3.107, 3.607, -11.813], [-1.527, 6.266, -11.817], [-4.604, 2.778, -10.363], [-4.766, -2.69, -10.362], [-7.715, 2.593, -10.362], [-3.106, -0.003, -10.355], [-6.263, -0.034, -10.324], [-1.555, 2.748, -10.322], [-3.053, 5.348, -10.323], [-6.253, -3.684, -9.686], [-4.72, 4.563, -9.688], [-4.641, -0.879, -9.683], [-6.11, 1.802, -9.687], [-1.579, -0.895, -9.682], [-3.098, 1.765, -9.681], [-1.552, 4.482, -9.506], [-6.228, -3.611, -7.806], [-4.671, 4.506, -7.807], [-1.554, -0.9, -7.804], [-3.104, 1.792, -7.804], [-4.66, -0.896, -7.804], [-6.184, 1.79, -7.806], [-1.553, 4.482, -7.687], [-7.755, 2.672, -7.178], [-4.65, 2.705, -7.177], [-4.678, -2.691, -7.178], [-3.106, -0.001, -7.17], [-1.554, 2.666, -7.143], [-6.193, 0.01, -7.143], [-3.126, 5.39, -7.144], [-4.666, -2.691, -5.295], [-6.204, 0.004, -5.273], [-3.106, -0.001, -5.291], [-4.656, 2.694, -5.295], [0.003, -0.007, -5.295], [-1.553, 2.68, -5.274], [-3.114, 5.383, -5.274], [-6.211, -3.593, -4.668], [-1.553, 4.482, -4.671], [-4.657, -0.9, -4.667], [-6.208, 1.796, -4.668], [-1.553, -0.895, -4.667], [-3.109, 1.791, -4.667], [-4.665, 4.484, -4.668], [-6.212, -3.586, -2.781], [-1.553, 4.483, -2.781], [-4.659, -0.897, -2.781], [-6.212, 1.793, -2.781], [-1.553, -0.897, -2.781], [-3.106, 1.793, -2.781], [-4.659, 4.483, -2.781], [-4.659, -2.69, -2.193], [-6.212, 0.0, -2.193], [-3.106, 0.0, -2.193], [-4.659, 2.69, -2.193], [0.0, 0.0, -2.193], [-1.553, 2.69, -2.193], [-3.106, 5.38, -2.193], [-4.659, -2.69, -0.294], [-6.212, 0.0, -0.294], [-3.106, 0.0, -0.294], [-4.659, 2.69, -0.294], [0.0, 0.0, -0.294], [-1.553, 2.69, -0.294], [-3.106, 5.38, -0.294], [-6.212, -3.586, 0.294], [-1.553, 4.483, 0.294], [-4.659, -0.897, 0.294], [-6.212, 1.793, 0.294], [-1.553, -0.897, 0.294], [-3.106, 1.793, 0.294], [-4.659, 4.483, 0.294], [-6.212, -3.586, 2.193], [-1.553, 4.483, 2.193], [-4.659, -0.897, 2.193], [-6.212, 1.793, 2.193], [-1.553, -0.897, 2.193], [-3.106, 1.793, 2.193], [-4.659, 4.483, 2.193], [-4.659, -2.69, 2.781], [-6.212, 0.0, 2.781], [-3.106, 0.0, 2.781], [-4.659, 2.69, 2.781], [0.0, 0.0, 2.781], [-1.553, 2.69, 2.781], [-3.106, 5.38, 2.781], [-4.667, -2.692, 4.692], [-6.219, 0.003, 4.683], [-3.104, 0.008, 4.692], [-4.658, 2.683, 4.683], [0.006, 0.005, 4.684], [-1.553, 2.69, 4.694], [-3.1, 5.374, 4.692], [-6.222, -3.591, 5.279], [-1.543, 4.476, 5.278], [-4.666, -0.89, 5.245], [-6.212, 1.794, 5.269], [-1.544, -0.893, 5.245], [-3.105, 1.805, 5.278], [-4.661, 4.474, 5.245], [-1.538, -0.895, 7.14], [-4.666, 4.472, 7.14], [-4.665, -0.883, 7.14], [-6.212, 1.794, 7.179], [-1.535, 4.472, 7.215], [-3.103, 1.816, 7.215], [-6.232, -3.595, 7.216], [-3.118, 5.38, 7.679], [-3.098, -0.008, 7.679], [-4.653, -2.677, 7.68], [-7.759, 2.665, 7.778], [-4.684, 2.7, 7.777], [-6.192, 0.018, 7.778], [-1.553, 2.692, 7.814], [-3.139, 5.395, 9.562], [-3.102, -0.033, 9.563], [-4.63, -2.668, 9.565], [-4.661, 2.735, 9.7], [-6.173, -0.02, 9.702], [-0.038, -0.024, 9.701], [-1.554, 2.69, 9.906], [-6.07, -3.633, 10.232], [-1.585, 4.631, 10.234], [-4.624, -0.905, 10.233], [-3.22, 1.694, 10.236], [-4.667, 4.52, 10.233], [-1.581, -0.921, 10.234], [-6.212, 1.794, 10.816], [-1.554, 2.69, 12.202], [-3.106, -1.795, 12.432], [-2.275, 5.317, 12.679], [-5.125, -3.38, 12.682], [-3.474, 0.745, 12.681], [-4.263, 3.5, 13.502], [-5.706, -0.75, 13.508], [-0.898, -0.066, 13.505], [-6.212, 1.794, 14.383], [-1.555, 2.687, 14.628], [-3.102, -1.793, 14.729], [-5.178, -3.568, 15.366], [-2.07, 5.367, 15.366], [-3.611, 0.891, 15.367], [-4.147, 3.581, 16.243], [-5.696, -0.886, 16.273], [-1.023, 0.0, 16.243], [-1.551, 2.692, 17.206], [-3.098, -1.791, 17.244], [-6.208, 1.8, 17.113], [-5.184, -3.55, 18.07], [-2.019, 5.373, 18.071], [-3.66, 0.884, 18.071], [-4.142, 3.58, 18.95], [-5.696, -0.875, 18.998], [-1.016, 0.005, 18.951], [-1.58, 2.673, 19.83], [-3.066, -1.801, 19.843], [-6.214, 1.838, 19.805], [-5.154, -3.574, 20.756], [-2.07, 5.372, 20.758], [-3.625, 0.916, 20.756]]}, "structure_relaxed_in_r2scan": {"lattice_angstrom": [[-1.553, 8.069, 0.0], [-6.212, -5.38, 0.0], [2.055, 0.025, 37.039]], "species": ["Rh", "Rh", "Sc", "Sc", "Sc", "Rh", "Rh", "Rh", "Rh", "Sc", "Sc", "Sc", "Sc", "Sc", "N", "N", "N", "N", "N", "N", "N", "Al", "Al", "Al", "Al", "Al", "Al", "Al", "N", "N", "N", "N", "N", "N", "N", "Al", "Al", "Al", "Al", "Al", "Al", "Al", "N", "N", "N", "N", "N", "N", "N", "Al", "Al", "Al", "Al", "Al", "Al", "Al", "N", "N", "N", "N", "N", "N", "N", "Al", "Al", "Al", "Al", "Al", "Al", "Al", "N", "N", "N", "N", "N", "N", "N", "Al", "Al", "Al", "Al", "Al", "Al", "Al", "N", "N", "N", "N", "N", "N", "N", "Al", "Al", "Al", "Al", "Al", "Al", "Al", "N", "N", "N", "N", "N", "N", "N", "Al", "Al", "Al", "Al", "Al", "Al", "Al", "N", "N", "N", "N", "N", "N", "N", "Al", "Al", "Al", "Al", "Al", "Al", "Al", "N", "N", "N", "N", "N", "N", "N", "Al", "Al", "Al", "Al", "Al", "Al", "Sc", "Sc", "Al", "Rh", "Rh", "Rh", "Sc", "Sc", "Sc", "Rh", "Rh", "Rh", "Sc", "Sc", "Sc", "Rh", "Rh", "Rh", "Sc", "Sc", "Sc", "Rh", "Rh", "Rh", "Sc", "Sc", "Sc", "Rh", "Rh", "Rh", "Sc", "Sc", "Sc"], "cartesian_positions_angstrom": [[-3.097, -0.005, -15.41], [-6.204, 3.582, -15.38], [-2.09, 7.15, -14.622], [-5.185, -1.762, -14.612], [-3.589, 2.673, -14.608], [-1.555, 4.482, -13.72], [-5.576, 1.047, -13.644], [-4.33, 5.404, -13.644], [-0.962, 1.612, -13.646], [-3.104, -0.003, -12.634], [-6.209, 3.589, -12.64], [-6.222, -1.818, -11.829], [-3.122, 3.602, -11.837], [-1.531, 6.284, -11.84], [-4.605, 2.778, -10.306], [-4.763, -2.688, -10.305], [-7.715, 2.599, -10.308], [-3.105, -0.001, -10.323], [-6.269, -0.031, -10.275], [-1.551, 2.754, -10.273], [-3.051, 5.346, -10.274], [-6.249, -3.678, -9.688], [-4.718, 4.56, -9.69], [-4.641, -0.875, -9.689], [-6.115, 1.806, -9.691], [-1.58, -0.893, -9.689], [-3.096, 1.767, -9.689], [-1.554, 4.484, -9.509], [-6.228, -3.609, -7.779], [-4.67, 4.507, -7.78], [-1.555, -0.9, -7.781], [-3.103, 1.793, -7.782], [-4.66, -0.894, -7.782], [-6.185, 1.79, -7.781], [-1.553, 4.483, -7.669], [-7.755, 2.672, -7.189], [-4.649, 2.706, -7.19], [-4.678, -2.69, -7.189], [-3.106, -0.0, -7.181], [-1.554, 2.667, -7.155], [-6.192, 0.011, -7.155], [-3.125, 5.391, -7.155], [-4.667, -2.69, -5.284], [-6.204, 0.004, -5.264], [-3.106, -0.0, -5.281], [-4.655, 2.696, -5.285], [0.004, -0.007, -5.284], [-1.553, 2.681, -5.264], [-3.113, 5.384, -5.264], [-6.212, -3.593, -4.678], [-1.553, 4.483, -4.682], [-4.656, -0.899, -4.676], [-6.206, 1.797, -4.678], [-1.552, -0.893, -4.676], [-3.109, 1.792, -4.676], [-4.665, 4.486, -4.678], [-6.212, -3.586, -2.781], [-1.553, 4.483, -2.781], [-4.659, -0.897, -2.781], [-6.212, 1.793, -2.781], [-1.553, -0.897, -2.781], [-3.106, 1.793, -2.781], [-4.659, 4.483, -2.781], [-4.659, -2.69, -2.193], [-6.212, 0.0, -2.193], [-3.106, 0.0, -2.193], [-4.659, 2.69, -2.193], [0.0, 0.0, -2.193], [-1.553, 2.69, -2.193], [-3.106, 5.38, -2.193], [-4.659, -2.69, -0.294], [-6.212, 0.0, -0.294], [-3.106, 0.0, -0.294], [-4.659, 2.69, -0.294], [0.0, 0.0, -0.294], [-1.553, 2.69, -0.294], [-3.106, 5.38, -0.294], [-6.212, -3.586, 0.294], [-1.553, 4.483, 0.294], [-4.659, -0.897, 0.294], [-6.212, 1.793, 0.294], [-1.553, -0.897, 0.294], [-3.106, 1.793, 0.294], [-4.659, 4.483, 0.294], [-6.212, -3.586, 2.193], [-1.553, 4.483, 2.193], [-4.659, -0.897, 2.193], [-6.212, 1.793, 2.193], [-1.553, -0.897, 2.193], [-3.106, 1.793, 2.193], [-4.659, 4.483, 2.193], [-4.659, -2.69, 2.781], [-6.212, 0.0, 2.781], [-3.106, 0.0, 2.781], [-4.659, 2.69, 2.781], [0.0, 0.0, 2.781], [-1.553, 2.69, 2.781], [-3.106, 5.38, 2.781], [-4.668, -2.693, 4.68], [-6.22, 0.002, 4.674], [-3.103, 0.008, 4.68], [-4.657, 2.679, 4.674], [0.008, 0.005, 4.674], [-1.553, 2.689, 4.682], [-3.1, 5.372, 4.68], [-6.224, -3.591, 5.29], [-1.543, 4.473, 5.29], [-4.666, -0.89, 5.252], [-6.211, 1.792, 5.281], [-1.542, -0.895, 5.251], [-3.102, 1.805, 5.291], [-4.662, 4.472, 5.251], [-1.535, -0.897, 7.131], [-4.666, 4.464, 7.131], [-4.668, -0.884, 7.132], [-6.211, 1.791, 7.178], [-1.537, 4.464, 7.206], [-3.099, 1.812, 7.208], [-6.233, -3.593, 7.206], [-3.119, 5.377, 7.694], [-3.098, -0.014, 7.699], [-4.652, -2.68, 7.697], [-7.76, 2.669, 7.801], [-4.677, 2.693, 7.803], [-6.198, 0.012, 7.803], [-1.552, 2.688, 7.86], [-3.143, 5.397, 9.551], [-3.102, -0.046, 9.559], [-4.624, -2.67, 9.555], [-4.644, 2.717, 9.705], [-6.193, -0.028, 9.704], [-0.03, -0.006, 9.702], [-1.552, 2.689, 9.909], [-6.055, -3.621, 10.283], [-1.606, 4.635, 10.284], [-4.631, -0.911, 10.242], [-3.211, 1.67, 10.285], [-4.662, 4.512, 10.241], [-1.572, -0.92, 10.24], [-6.211, 1.792, 10.809], [-1.554, 2.692, 12.235], [-3.104, -1.785, 12.429], [-2.267, 5.318, 12.703], [-5.136, -3.381, 12.704], [-3.471, 0.776, 12.711], [-4.275, 3.512, 13.518], [-5.696, -0.733, 13.51], [-0.897, -0.075, 13.515], [-6.207, 1.797, 14.438], [-1.552, 2.696, 14.66], [-3.102, -1.791, 14.731], [-5.186, -3.556, 15.401], [-2.077, 5.371, 15.391], [-3.605, 0.893, 15.405], [-4.149, 3.592, 16.273], [-5.694, -0.885, 16.295], [-1.034, 0.006, 16.272], [-1.546, 2.711, 17.223], [-3.103, -1.784, 17.267], [-6.214, 1.791, 17.133], [-5.188, -3.552, 18.088], [-2.034, 5.384, 18.085], [-3.657, 0.898, 18.088], [-4.151, 3.587, 18.964], [-5.702, -0.866, 19.039], [-1.025, 0.013, 18.964], [-1.584, 2.685, 19.844], [-3.08, -1.79, 19.858], [-6.219, 1.842, 19.817], [-5.167, -3.585, 20.772], [-2.107, 5.392, 20.775], [-3.619, 0.938, 20.774]]}}, {"contact_face": "(110)", "contact_strains_percent": [5.8, -5.2], "area_angstrom2": 58.5, "formula": "Al63N63Rh21Sc24", "electron_barrier_eV": 2.79, "hole_barrier_eV": 2.82, "interface_energy_J_per_m2": 2.01, "rough_electron_barrier_at_the_opposite_face_eV": 1.83, "k_mesh": [6, 4, 1], "largest_force_eV_per_angstrom": 0.108, "relaxation_settled": true, "thickest_mixed_layer_angstrom": 0.0, "contact_atoms": 45, "contact_atoms_over_3.6_angstrom_from_the_semiconductors": 32, "structure_from_the_learned_potential": {"lattice_angstrom": [[0.0, 5.38, 0.0], [-10.871, -2.69, 0.0], [-1.133, -2.078, 36.174]], "species": ["Sc", "Sc", "Rh", "Sc", "Rh", "Rh", "Rh", "Sc", "Rh", "Sc", "Sc", "Sc", "Sc", "N", "N", "N", "N", "N", "N", "N", "Al", "Al", "Al", "Al", "Al", "Al", "Al", "N", "N", "N", "N", "N", "N", "N", "Al", "Al", "Al", "Al", "Al", "Al", "Al", "N", "N", "N", "N", "N", "N", "N", "Al", "Al", "Al", "Al", "Al", "Al", "Al", "N", "N", "N", "N", "N", "N", "N", "Al", "Al", "Al", "Al", "Al", "Al", "Al", "N", "N", "N", "N", "N", "N", "N", "Al", "Al", "Al", "Al", "Al", "Al", "Al", "N", "N", "N", "N", "N", "N", "N", "Al", "Al", "Al", "Al", "Al", "Al", "Al", "N", "N", "N", "N", "N", "N", "N", "Al", "Al", "Al", "Al", "Al", "Al", "Al", "N", "N", "N", "N", "N", "N", "N", "Al", "Al", "Al", "Al", "Al", "Al", "Al", "N", "N", "N", "N", "N", "N", "N", "Al", "Al", "Al", "Al", "Al", "Al", "Al", "Rh", "Rh", "Sc", "Sc", "Rh", "Sc", "Rh", "Sc", "Rh", "Sc", "Rh", "Sc", "Rh", "Sc", "Rh", "Sc", "Sc", "Sc", "Sc", "Sc", "Rh", "Rh", "Rh", "Rh", "Sc", "Sc", "Sc", "Sc", "Rh", "Rh", "Rh", "Rh"], "cartesian_positions_angstrom": [[-4.995, 2.796, -14.528], [-10.577, -0.999, -14.436], [-2.408, 2.094, -14.319], [-2.302, -0.621, -14.263], [-10.343, 1.734, -14.244], [-5.074, 0.081, -14.211], [-7.721, -1.726, -14.191], [-7.735, 0.94, -14.054], [-1.049, 0.735, -12.283], [-3.943, 1.135, -12.061], [-6.11, 3.897, -11.974], [-9.213, -1.916, -11.92], [-0.282, 3.454, -11.909], [-4.676, 2.689, -10.432], [-7.777, 2.728, -10.391], [-9.374, -0.095, -10.39], [-10.818, 2.607, -10.375], [-6.194, -0.07, -10.336], [-3.139, 0.115, -10.274], [-1.515, 2.739, -10.244], [-6.225, 1.754, -9.755], [-9.271, 1.694, -9.682], [-1.606, 4.549, -9.665], [-4.611, -0.893, -9.648], [-7.776, -0.879, -9.637], [-0.031, 1.73, -9.624], [-3.072, 1.887, -9.602], [-6.215, 1.788, -7.85], [-9.31, 1.767, -7.816], [-1.555, 4.504, -7.786], [-4.652, -0.902, -7.784], [-7.771, -0.898, -7.784], [-10.869, -0.919, -7.766], [-3.113, 1.823, -7.752], [-7.759, 2.676, -7.183], [-6.209, 0.005, -7.179], [-4.679, 2.691, -7.158], [-10.864, 2.673, -7.156], [-3.107, 0.013, -7.154], [-1.548, 2.706, -7.156], [-9.321, -0.015, -7.149], [-9.317, -0.003, -5.281], [-6.213, 0.002, -5.297], [-7.764, 2.684, -5.301], [-3.107, 0.002, -5.28], [-4.669, 2.689, -5.283], [0.006, -0.007, -5.283], [-1.55, 2.692, -5.281], [-0.001, 1.79, -4.667], [-7.762, -0.901, -4.673], [-9.314, 1.79, -4.665], [-4.662, -0.895, -4.669], [-6.215, 1.791, -4.666], [-1.553, 4.484, -4.665], [-3.108, 1.796, -4.669], [0.0, 1.793, -2.781], [-7.765, -0.897, -2.781], [-9.318, 1.793, -2.781], [-4.659, -0.897, -2.781], [-6.212, 1.793, -2.781], [-1.553, 4.483, -2.781], [-3.106, 1.793, -2.781], [-9.318, 0.0, -2.193], [-6.212, 0.0, -2.193], [-7.765, 2.69, -2.193], [-3.106, 0.0, -2.193], [-4.659, 2.69, -2.193], [0.0, 0.0, -2.193], [-1.553, 2.69, -2.193], [-9.318, 0.0, -0.294], [-6.212, 0.0, -0.294], [-7.765, 2.69, -0.294], [-3.106, 0.0, -0.294], [-4.659, 2.69, -0.294], [0.0, 0.0, -0.294], [-1.553, 2.69, -0.294], [0.0, 1.793, 0.294], [-7.765, -0.897, 0.294], [-9.318, 1.793, 0.294], [-4.659, -0.897, 0.294], [-6.212, 1.793, 0.294], [-1.553, 4.483, 0.294], [-3.106, 1.793, 0.294], [0.0, 1.793, 2.193], [-7.765, -0.897, 2.193], [-9.318, 1.793, 2.193], [-4.659, -0.897, 2.193], [-6.212, 1.793, 2.193], [-1.553, 4.483, 2.193], [-3.106, 1.793, 2.193], [-9.318, 0.0, 2.781], [-6.212, 0.0, 2.781], [-7.765, 2.69, 2.781], [-3.106, 0.0, 2.781], [-4.659, 2.69, 2.781], [0.0, 0.0, 2.781], [-1.553, 2.69, 2.781], [-9.318, 0.001, 4.693], [-6.22, 0.009, 4.682], [-7.77, 2.696, 4.706], [-3.103, -0.006, 4.692], [-4.664, 2.692, 4.675], [0.006, -0.002, 4.683], [-1.541, 2.683, 4.689], [0.013, 1.781, 5.276], [-7.766, -0.884, 5.279], [-9.325, 1.788, 5.28], [-4.676, -0.895, 5.243], [-6.212, 1.799, 5.266], [-1.536, 4.478, 5.256], [-3.108, 1.8, 5.238], [-3.112, 1.799, 7.135], [-4.69, -0.89, 7.144], [-1.534, 4.47, 7.171], [-6.202, 1.818, 7.183], [-7.753, -0.867, 7.205], [-9.334, 1.78, 7.202], [-10.854, -0.926, 7.201], [-3.119, -0.01, 7.632], [-7.78, 2.7, 7.721], [-1.55, 2.662, 7.705], [-4.641, 2.715, 7.737], [-6.198, 0.042, 7.77], [-9.32, -0.008, 7.802], [0.001, 5.362, 7.812], [-3.142, -0.055, 9.502], [-7.802, 2.723, 9.605], [-1.577, 2.616, 9.61], [-4.587, 2.741, 9.678], [-6.172, 0.13, 9.753], [-9.311, -0.035, 9.748], [-0.049, 5.319, 9.812], [-1.679, 4.396, 10.146], [-3.09, 1.654, 10.184], [-7.679, -0.889, 10.236], [-6.213, 1.999, 10.256], [-4.636, -0.842, 10.329], [-0.048, 1.798, 10.373], [-9.276, 1.771, 10.392], [-3.219, 0.269, 12.573], [-6.35, 3.294, 12.676], [-0.55, 4.994, 12.743], [-6.135, 0.58, 12.752], [-0.698, 2.314, 12.837], [-3.518, 2.947, 12.796], [-8.824, 1.476, 12.907], [-8.935, -1.171, 12.884], [-4.814, 1.794, 14.975], [-2.095, 1.168, 14.988], [-2.091, 3.89, 15.013], [-7.489, 2.471, 15.052], [-7.498, -0.219, 15.08], [-10.26, 0.516, 15.075], [-10.234, -2.178, 15.1], [-4.794, -0.872, 15.049], [-8.875, -1.179, 17.334], [-6.161, 0.798, 17.34], [-0.73, 4.886, 17.331], [-3.428, 2.826, 17.258], [-8.877, 1.514, 17.364], [-6.149, 3.477, 17.326], [-0.724, 2.195, 17.333], [-3.454, 0.142, 17.295], [-7.555, 2.532, 19.626], [-4.756, -0.964, 19.559], [-10.211, 0.531, 19.638], [-2.102, 1.203, 19.541], [-7.544, -0.208, 19.605], [-4.802, 1.762, 19.568], [-10.205, -2.115, 19.642], [-2.09, 3.859, 19.561]]}, "structure_relaxed_in_r2scan": {"lattice_angstrom": [[0.0, 5.38, 0.0], [-10.871, -2.69, 0.0], [-1.213, -1.973, 36.261]], "species": ["Sc", "Sc", "Rh", "Sc", "Rh", "Rh", "Rh", "Sc", "Rh", "Sc", "Sc", "Sc", "Sc", "N", "N", "N", "N", "N", "N", "N", "Al", "Al", "Al", "Al", "Al", "Al", "Al", "N", "N", "N", "N", "N", "N", "N", "Al", "Al", "Al", "Al", "Al", "Al", "Al", "N", "N", "N", "N", "N", "N", "N", "Al", "Al", "Al", "Al", "Al", "Al", "Al", "N", "N", "N", "N", "N", "N", "N", "Al", "Al", "Al", "Al", "Al", "Al", "Al", "N", "N", "N", "N", "N", "N", "N", "Al", "Al", "Al", "Al", "Al", "Al", "Al", "N", "N", "N", "N", "N", "N", "N", "Al", "Al", "Al", "Al", "Al", "Al", "Al", "N", "N", "N", "N", "N", "N", "N", "Al", "Al", "Al", "Al", "Al", "Al", "Al", "N", "N", "N", "N", "N", "N", "N", "Al", "Al", "Al", "Al", "Al", "Al", "Al", "N", "N", "N", "N", "N", "N", "N", "Al", "Al", "Al", "Al", "Al", "Al", "Al", "Rh", "Rh", "Sc", "Sc", "Rh", "Sc", "Rh", "Sc", "Rh", "Sc", "Rh", "Sc", "Rh", "Sc", "Rh", "Sc", "Sc", "Sc", "Sc", "Sc", "Rh", "Rh", "Rh", "Rh", "Sc", "Sc", "Sc", "Sc", "Rh", "Rh", "Rh", "Rh"], "cartesian_positions_angstrom": [[-4.927, 2.728, -14.534], [-10.45, -1.159, -14.518], [-2.273, 2.05, -14.386], [-2.274, -0.67, -14.376], [-10.327, 1.544, -14.38], [-4.98, 0.043, -14.218], [-7.64, -1.817, -14.207], [-7.694, 0.854, -14.085], [-0.907, 0.582, -12.393], [-3.679, 1.107, -12.095], [-6.021, 3.966, -11.976], [-9.175, -1.955, -11.917], [-0.535, 3.269, -12.043], [-4.658, 2.705, -10.408], [-7.784, 2.702, -10.343], [-9.356, -0.115, -10.321], [-10.828, 2.64, -10.323], [-6.199, -0.086, -10.284], [-3.124, 0.12, -10.202], [-1.533, 2.755, -10.172], [-6.212, 1.749, -9.784], [-9.302, 1.674, -9.692], [-1.58, 4.561, -9.656], [-4.602, -0.884, -9.632], [-7.777, -0.903, -9.628], [-0.024, 1.744, -9.624], [-3.089, 1.899, -9.575], [-6.21, 1.784, -7.836], [-9.314, 1.767, -7.792], [-1.551, 4.515, -7.749], [-4.651, -0.905, -7.75], [-7.768, -0.906, -7.753], [-10.872, -0.915, -7.737], [-3.117, 1.828, -7.71], [-7.757, 2.668, -7.198], [-6.209, 0.004, -7.19], [-4.686, 2.69, -7.158], [-10.86, 2.678, -7.16], [-3.105, 0.017, -7.159], [-1.546, 2.713, -7.164], [-9.32, -0.016, -7.161], [-9.316, -0.004, -5.272], [-6.212, 0.003, -5.287], [-7.764, 2.683, -5.293], [-3.108, 0.004, -5.266], [-4.673, 2.689, -5.267], [0.011, -0.006, -5.268], [-1.549, 2.696, -5.268], [0.0, 1.791, -4.676], [-7.761, -0.901, -4.685], [-9.312, 1.788, -4.674], [-4.662, -0.894, -4.678], [-6.218, 1.79, -4.674], [-1.551, 4.487, -4.675], [-3.108, 1.799, -4.679], [0.0, 1.793, -2.781], [-7.765, -0.897, -2.781], [-9.318, 1.793, -2.781], [-4.659, -0.897, -2.781], [-6.212, 1.793, -2.781], [-1.553, 4.483, -2.781], [-3.106, 1.793, -2.781], [-9.318, 0.0, -2.193], [-6.212, 0.0, -2.193], [-7.765, 2.69, -2.193], [-3.106, 0.0, -2.193], [-4.659, 2.69, -2.193], [0.0, 0.0, -2.193], [-1.553, 2.69, -2.193], [-9.318, 0.0, -0.294], [-6.212, 0.0, -0.294], [-7.765, 2.69, -0.294], [-3.106, 0.0, -0.294], [-4.659, 2.69, -0.294], [0.0, 0.0, -0.294], [-1.553, 2.69, -0.294], [0.0, 1.793, 0.294], [-7.765, -0.897, 0.294], [-9.318, 1.793, 0.294], [-4.659, -0.897, 0.294], [-6.212, 1.793, 0.294], [-1.553, 4.483, 0.294], [-3.106, 1.793, 0.294], [0.0, 1.793, 2.193], [-7.765, -0.897, 2.193], [-9.318, 1.793, 2.193], [-4.659, -0.897, 2.193], [-6.212, 1.793, 2.193], [-1.553, 4.483, 2.193], [-3.106, 1.793, 2.193], [-9.318, 0.0, 2.781], [-6.212, 0.0, 2.781], [-7.765, 2.69, 2.781], [-3.106, 0.0, 2.781], [-4.659, 2.69, 2.781], [0.0, 0.0, 2.781], [-1.553, 2.69, 2.781], [-9.317, -0.001, 4.685], [-6.219, 0.012, 4.672], [-7.772, 2.697, 4.694], [-3.105, -0.007, 4.68], [-4.664, 2.691, 4.665], [0.007, -0.002, 4.674], [-1.542, 2.683, 4.677], [0.011, 1.781, 5.286], [-7.763, -0.884, 5.29], [-9.325, 1.787, 5.291], [-4.677, -0.896, 5.252], [-6.213, 1.8, 5.278], [-1.537, 4.478, 5.262], [-3.108, 1.799, 5.244], [-3.113, 1.801, 7.123], [-4.689, -0.888, 7.136], [-1.535, 4.465, 7.155], [-6.203, 1.816, 7.179], [-7.755, -0.868, 7.198], [-9.336, 1.782, 7.198], [-10.855, -0.928, 7.193], [-3.116, -0.008, 7.651], [-7.779, 2.7, 7.747], [-1.552, 2.66, 7.73], [-4.64, 2.716, 7.757], [-6.198, 0.039, 7.795], [-9.321, -0.01, 7.823], [-0.006, 5.359, 7.837], [-3.137, -0.045, 9.492], [-7.8, 2.723, 9.611], [-1.586, 2.624, 9.614], [-4.596, 2.743, 9.671], [-6.172, 0.119, 9.747], [-9.311, -0.044, 9.741], [-0.043, 5.32, 9.8], [-1.684, 4.404, 10.165], [-3.101, 1.652, 10.21], [-7.68, -0.892, 10.269], [-6.213, 1.999, 10.284], [-4.622, -0.835, 10.342], [-0.055, 1.8, 10.391], [-9.273, 1.762, 10.414], [-3.28, 0.231, 12.65], [-6.359, 3.299, 12.705], [-0.57, 5.012, 12.763], [-6.155, 0.598, 12.773], [-0.707, 2.322, 12.866], [-3.526, 2.91, 12.817], [-8.841, 1.492, 12.932], [-8.942, -1.166, 12.908], [-4.816, 1.796, 15.009], [-2.098, 1.181, 15.034], [-2.099, 3.896, 15.05], [-7.49, 2.474, 15.081], [-7.511, -0.214, 15.114], [-10.267, 0.535, 15.108], [-10.243, -2.163, 15.142], [-4.807, -0.875, 15.077], [-8.878, -1.182, 17.364], [-6.177, 0.811, 17.37], [-0.736, 4.886, 17.364], [-3.446, 2.83, 17.299], [-8.88, 1.513, 17.391], [-6.164, 3.487, 17.358], [-0.731, 2.201, 17.359], [-3.464, 0.148, 17.321], [-7.565, 2.544, 19.685], [-4.789, -0.925, 19.585], [-10.209, 0.51, 19.663], [-2.105, 1.196, 19.571], [-7.545, -0.19, 19.649], [-4.821, 1.786, 19.597], [-10.208, -2.142, 19.643], [-2.107, 3.86, 19.569]]}}], "notes_on_the_results": {"notes": ["in 2 of its 3 cells the two crystals have mixed, so the interface isn't abrupt: the barrier there is that of the mixed layer found, and not of the contact's own crystal and face, and the interface energy includes the heat of that reaction, as far as this thin cell and short search let it go", "the search could add or remove atoms at the chemical potentials given, as if from a reservoir, and the interface energy includes what that gained; had the two crystals been their only source, with pure elements left over, the same cells would give 2.50 J/m², or less if those elements reacted in turn"]}, "run_times": ["structure search with the learned potential PET-MAD, 3 runs (171 to 223 atoms): 590 to 1,227 s each on 16 vCPUs (AMD EPYC, Intel Xeon).", "r²SCAN relaxation in our DFT code, 3 runs (171 to 223 atoms): 270 to 419 s each on 16 vCPUs (AMD EPYC).", "r²SCAN single point in our DFT code (223 atoms): 2,113 s on 16 vCPUs (AMD EPYC).", "r²SCAN single point in our DFT code, 2 runs (171 to 172 atoms): 209 to 223 s each on 16 vCPUs (AMD EPYC)."]}